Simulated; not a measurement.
{"formula": "Ca3CoNb2O9", "space_group": "P2_1/c", "property": "band gap", "method": {"name": "HSE06, without phonons or spin–orbit coupling", "program": "dft", "known_error": "In our tests on 44 magnetic insulators of 3d metals, HSE06 missed the measured gap, mostly an edge of absorption, by 0.7 eV on average, and was usually too wide."}, "notes": ["Excitations within a partly filled d shell can absorb light far below this gap.", "Coordinates of k are in the reciprocal axes of the conventional cell.", "The remaining notes are on the crystal's structure and ground state.", "r²SCAN+U can choose the wrong magnetic order, or give one to a crystal that really has none."], "structure": {"cell": {"a": 9.61, "b": 5.442, "c": 16.605, "beta": 124.26}, "sites": [["Ca", "4e", 0.0484, 0.0154, 0.3998], ["Ca", "4e", 0.2858, 0.5068, 0.772], ["Ca", "4e", 0.3774, 0.0187, 0.0676], ["Co", "2a", 0, 0, 0], ["Co", "2d", 0.5, 0, 0.5], ["Nb", "4e", 0.1754, 0.5039, 0.3393], ["Nb", "4e", 0.3277, 0.5109, 0.1603], ["O", "4e", 0.045, 0.7049, 0.7492], ["O", "4e", 0.1077, 0.5966, 0.4241], ["O", "4e", 0.16, 0.1891, 0.5537], ["O", "4e", 0.188, 0.7019, 0.6196], ["O", "4e", 0.2291, 0.0898, 0.7387], ["O", "4e", 0.2788, 0.2053, 0.4116], ["O", "4e", 0.3782, 0.6922, 0.4093], ["O", "4e", 0.4356, 0.6006, 0.0963], ["O", "4e", 0.4853, 0.2088, 0.2193]], "relaxed_in": "r²SCAN+U (U = 2.3 eV on Co)", "starting_structure": "a calculated one from the Materials Project"}, "values": {"band_gap_eV": 3.68, "gap_type": "indirect", "valence_top_at": "zone-boundary point k = (0.5, 0.5, −0.5)", "conduction_bottom_at": "Γ", "least_direct_gap_eV": 3.77, "least_direct_gap_at": "Γ", "sizes_of_the_largest_moments_within_atomic_spheres_μB": {"Co": 2.64}}, "ground_state": {"method": "r²SCAN+U", "program": "dft", "energy_above_hull_meV_per_atom": 0, "band_gap_eV": 2.91, "magnetic_order": "antiferromagnetic"}, "run_times": {"this_property": ["HSE06 single point with band energies (60 atoms, 12 k-points, bands at 6 k-points, spin-polarised): 3.5 min on 32 vCPUs (AMD EPYC)."]}}